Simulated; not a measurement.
{"formula": "RbMgVCl6", "space_group": "C2", "property": "magnetic ordering temperature, exchange couplings and magnons", "method": {"name": "r²SCAN+U+rVV10 (U = 1 eV on V) fit to collinear orders' energies, with a classical Monte Carlo", "program": "The DFT code and UppASD 6.0.2", "known_error": "On oxides and fluorides with a U it was mostly too low, and came within a quarter of the measured ordering temperature for 7 of 9 in our first test but only 1 of 11 in a second, where it gave 0.1 to 2 times the measured one, and it was far too high for a ferromagnetic iodide."}, "notes": ["These values belong to the calculated collinear order, which may well not be the real one, and another order would have others.", "The couplings are from the energies of collinear orders, with the relaxed crystal held. 12 runs were made, in cells of up to 36 atoms. The k-meshes have 15 to 24 points.", "The model leaves out anisotropy, which can hold a collinear order against a small gain.", "The Curie–Weiss temperature is much rougher than an ordering temperature, and can have the wrong sign where couplings compete.", "A coupling's neighbours are the number of such pairs that an atom of its first site has, on average.", "With the same couplings, quantum spins S would have mean-field and Curie–Weiss temperatures (S + 1)/S times as large as these classical ones.", "With a U the couplings and magnons may still be too strong. Classical spins order too low, which can hide that in the temperature.", "The remaining notes are on the crystal's structure and ground state.", "The crystal's structure is within 0.1 Å of space group P312.", "In our tests on five chlorides and bromides, the gap in r²SCAN with a U was up to 1.5 eV too narrow.", "r²SCAN+U+rVV10 can choose the wrong magnetic order, or give one to a crystal that really has none.", "With a U, an order of the d orbitals can distort a crystal far more than it really does."], "caution": "Some of these results are doubtful; see the notes after them.", "values": {"curie_temperature_K": null, "mean_field_temperature_K": null, "curie_weiss_temperature_K": -0.49, "model_keeps_the_order": false, "magnon_bandwidth_meV": null, "mean_spins_with_what_they_induce_μB": {"V": 2.0}, "chief_couplings": [{"pair": "V–V", "distance_Å": 6.33, "neighbours": 2, "J_meV": -0.08}, {"pair": "V–V", "distance_Å": 6.33, "neighbours": 4, "J_meV": 0.02}, {"pair": "V–V", "distance_Å": 7.24, "neighbours": 2, "J_meV": -0.02}]}, "structure": {"cell": {"a": 6.334, "b": 10.97, "c": 7.238, "beta": 90.32}, "sites": [["Rb", "2a", 0, 0, 0], ["Mg", "2b", 0, 0.3332, 0.5], ["V", "2b", 0, 0.6675, 0.5], ["Cl", "4c", 0.1258, 0.5052, 0.6944], ["Cl", "4c", 0.1759, 0.8119, 0.6921], ["Cl", "4c", 0.1914, 0.1805, 0.6909]], "relaxed_in": "r²SCAN+U+rVV10 (U = 1 eV on V)", "starting_structure": "a calculated one from the Alexandria database"}, "ground_state": {"method": "r²SCAN+U+rVV10", "program": "dft", "energy_above_hull_meV_per_atom": 23, "magnetic_order": "ferromagnetic", "kind_of_order_is_decided_in_this_method": false}, "notes_on_the_results": {"notes": ["They are fitted to E = −Σ J e·e over pairs of unit vectors, so a positive J favours parallel spins. There are 3 couplings, out to 7.2 Å, which take in those of longer bonds. The fit misses the energies by 0.00 meV per spin, where those energies span 0.24 meV per spin. One of the orders lies 0.17 meV per spin below the calculated order.", "All of one atom's couplings add up to: V −0.13 meV.", "Cooled in UppASD, the model ends in a spiral with a period of about 9.9 Å, 0.17 meV per spin below this order. In that state the V–V pairs at 6.33 Å that are parallel in this order have a mean cosine of −0.26, and the V–V pairs at 7.24 Å that are parallel in this order have a mean cosine of −1.00.", "In a classical Monte Carlo (UppASD) the cooled state orders at 0.34 K, against 0.78 K in mean field. Since that state isn't the collinear order that was calculated, neither of its temperatures is given as a value.", "The remaining notes are on the crystal's structure and ground state.", "The crystal's relaxation began in space group P312 with 9 atoms in the primitive cell, and didn't keep that symmetry.", "The magnetic order is undecided, since the lowest states are too close to rank with confidence.", "The gap depends on the order: in r²SCAN+U+rVV10 and on the same k-points, another state, with opposed spins and no net moment, has a gap that is 0.09 eV wider."]}, "run_times": {"this_property": ["r²SCAN+U+rVV10 single point, 12 runs (spin-polarised): from 11 s (18 atoms, 24 k-points) to 41 s (36 atoms, 15 k-points) on 16 vCPUs, summing to 4.4 min.", "UppASD, classical Heisenberg Monte Carlo temperature scan with the model's ground state (1 spin and 4 couplings per cell, supercells of some thousands of spins): 18 s on 16 vCPUs (Intel Xeon).", "Together these used 76 vCPU-minutes."]}}